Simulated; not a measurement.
{"formula": "PbTe", "space_group": "Cm", "property": "relaxed structure and formation energy", "method": {"name": "r²SCAN+rVV10", "program": "dft"}, "notes": ["A learned potential took the relaxation's first steps, and DFT finished it. No distortion of lower symmetry was looked for, except any that an order of spins or orbitals brings, so the crystal may be unstable against one.", "The values with spin–orbit coupling rest on a further run, with no atom moved. All the others leave it out. In our tests on four compounds of Pb, formation energies lay 0.12 eV per atom below measured enthalpies on average without the coupling, and 0.03 below with it.", "The hull is built from a list of measured and predicted phases of these elements, in the same method. Most of those were relaxed by a learned potential and then loosely by DFT, which in a few left the potential's cell as it was.", "Without spin–orbit coupling, which lowers free atoms of Tl, Pb, Bi and Po, the cohesive energy is too high.", "A label such as Pb1 counts that element's sites, in the structure's order.", "The formation energy is relative to fcc Pb and trigonal Te.", "Its two gaps alone don't show whether spin–orbit coupling has inverted the bands.", "Without spin–orbit coupling, the gap in r²SCAN+rVV10 of a compound of Pb, Bi or Po can be far wider than the real one, as it is in PbTe and Bi₂Te₃.", "With spin–orbit coupling a gap in r²SCAN+rVV10 is usually too narrow, unless the bands are inverted, so it needn't be nearer the real one than the gap without."], "structure": {"cell": {"a": 12.404, "b": 4.483, "c": 8.484, "beta": 116.44}, "sites": [["Pb", "2a", 0, 0, 0], ["Pb", "2a", 0.147, 0, 0.6506], ["Pb", "2a", 0.329, 0, 0.2891], ["Te", "2a", 0.4088, 0, 0.7229], ["Te", "2a", 0.5953, 0, 0.3709], ["Te", "2a", 0.7612, 0, 0.0103]], "relaxed_in": "r²SCAN+rVV10", "before_relaxation": {"source": "a calculated one from the Alexandria database", "space_group": "Cm", "cell": {"a": 12.642, "b": 4.56, "c": 8.523, "beta": 116.74}, "sites": [["Pb", "2a", 0, 0, 0], ["Pb", "2a", 0.1542, 0, 0.6502], ["Pb", "2a", 0.3341, 0, 0.2874], ["Te", "2a", 0.4131, 0, 0.7213], ["Te", "2a", 0.5976, 0, 0.3678], ["Te", "2a", 0.7611, 0, 0.0069]]}}, "values": {"formation_energy_eV_per_atom": -0.404, "energy_above_hull_meV_per_atom": 85, "cohesive_energy_eV_per_atom": 3.21, "band_gap_eV": 0.84, "gap_is_direct": false, "least_direct_gap_eV": 1.09, "density_g_per_cm3": 7.9, "volume_Å3_per_atom": 35.2, "magnetic_order": "none", "formation_energy_with_spin_orbit_eV_per_atom": -0.335, "band_gap_with_spin_orbit_eV": 0.4, "least_direct_gap_with_spin_orbit_eV": 0.6, "dimensions_of_bonding": 3, "is_polar": true, "nearest_neighbours_Å": {"Pb–Te": 3.0}, "neighbours": {"Pb1": "5 Te (1 at 3.00, 2 at 3.08 and 2 at 3.61 Å) and 1 Pb at 3.71 Å [2 more Te at 3.91 Å]", "Pb2": "5 Te (1 at 3.02, 2 at 3.12 and 2 at 3.53 Å) [2 more Te at 3.97 Å]", "Pb3": "4 Te (1 at 3.06, 2 at 3.09 and 1 at 3.36 Å) and 1 Pb at 3.71 Å [PbTe₄, with angles of 89, 93, 94 and 133°; 2 more Te at 3.96 Å]", "Te1": "4 Pb (1 at 3.02, 2 at 3.08 and 1 at 3.36 Å)", "Te2": "5 Pb (1 at 3.06, 2 at 3.12 and 2 at 3.61 Å)", "Te3": "5 Pb (1 at 3.00, 2 at 3.09 and 2 at 3.53 Å)"}, "lowest_mixture_of_other_formulas": [{"formula": "PbTe2", "space_group": "I4/mcm", "share_of_atoms": 0.75, "formation_energy_eV_per_atom": -0.276, "structure_is_by_analogy": true}, {"formula": "Pb", "share_of_atoms": 0.25}], "energy_above_that_mixture_meV_per_atom": -197}, "measured": ["Measured on PbTe (rock-salt, Fm-3m): band gap 0.3 eV.", "Measured on PbTe (Fm-3m): band gap 0.31 eV (direct).", "Measured on PbTe (Fm-3m): band gap 0.29 eV (powder, diffuse reflectance).", "Measured on PbTe (Fm-3m): cohesive energy 465 kJ/mol (heats of formation).", "Measured on PbTe (Fm-3m): density 8.16 g/cm³ (300 K).", "Measured on PbTe (NaCl-type, Fm-3m): density 8.219 g/cm³.", "Measured on PbTe (altaite, Fm-3m): density 8.15 g/cm³ (natural mineral).", "Measured on PbTe (Fm-3m): formation enthalpy -70.7 kJ/mol (298 K).", "Measured on PbTe (altaite, Fm-3m): formation enthalpy -68.6 kJ/mol (298.15 K).", "Measured on PbTe (cubic, Fm-3m): formation enthalpy -68 kJ/mol, or -0.352 eV/atom.", "Measured on PbTe (rocksalt, Fm-3m): smallest direct gap 0.32 eV (300 K, direct).", "Measured on PbTe (rocksalt, Fm-3m): smallest direct gap 0.32 eV (300 K).", "Measured on TePb (Fm-3m): volume 33.73 Å³/atom (diffraction).", "Measured on TePb (Fm-3m): volume 33.36 Å³/atom (120 K, diffraction)."], "notes_on_the_results": {"notes": ["Through its 5 Te, Pb1 shares edges with 7 Pb, and corners with 4 Pb (Pb–Te–Pb 132 to 171°). Through its 5 Te, Pb2 shares edges with 6 Pb, and corners with 7 Pb (Pb–Te–Pb 90 to 171°). Through its 4 Te, Pb3 shares edges with 3 Pb, and corners with 9 Pb (Pb–Te–Pb 90 to 171°).", "The crystal lies 85 meV per atom above another structure of this formula, a measured one (COD 9011358) in space group Fm-3m. That structure has a formation energy of −0.489 eV per atom and 34.2 Å³ per atom, and is listed with 2 atoms in its primitive cell. On its own mesh of k-points, that structure's gap is 1.0 eV in r²SCAN+rVV10.", "No moments survive from a start with parallel spins.", "The band gap is indirect, from a point near k = (0.36, 0, −0.38) to a point near k = (0, 0.41, 0.49). The least direct gap lies at a point near k = (1, 0.09, −0.5). Here k is in the reciprocal axes of the conventional cell."], "on_the_method": {"known_error": "On compounds with a large volume per atom in our tests, it missed measured formation enthalpies by 0.06 eV per atom and volumes by 1.7% on average. Its competing phases and elements may have used any of our builds. Put on one zero, their energies agreed within 0.13 meV per atom in nine of ten, but about one magnetic run in fifty ended in another state."}}, "run_times": {"relaxation_and_ground_state": ["The learned potential PET-MAD, first guess at the structure, which DFT may not use (6 atoms): 13 s on 4 vCPUs (Intel Xeon).", "r²SCAN+rVV10 single point, 2 runs (6 atoms): 13 s (60 k-points) and 24 s (45 k-points, spin-polarised) on 4 vCPUs (Intel Xeon).", "r²SCAN+rVV10 relaxation (6 atoms, 45 k-points, 8 steps): 21 s on 4 vCPUs (Intel Xeon).", "r²SCAN+rVV10 relaxation (6 atoms, 200 k-points, 8 steps): 42 s on 16 vCPUs (Intel Xeon).", "r²SCAN+rVV10 single point with band energies (6 atoms, 108 k-points, bands at 180 k-points): 13 s on 16 vCPUs (Intel Xeon).", "r²SCAN+rVV10 single point with band energies, 3 runs (6 atoms, 108 k-points): from 21 s (bands at 72 k-points) to 23 s (bands at 60 k-points) on 4 vCPUs (Intel Xeon), summing to 65 s.", "r²SCAN+rVV10+SOC single point with band energies, 2 runs (6 atoms, 60 k-points): 13 s (bands at 14 k-points) and 23 s (with a search for the band edges over many further k-points) on 16 vCPUs.", "Together these used 33 vCPU-minutes."]}}